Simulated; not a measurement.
{"formula": "Ni3(PO4)2", "space_group": "P-1", "property": "magnetic ordering temperature, exchange couplings and magnons", "method": {"name": "r²SCAN+U (U = 2.4 eV on Ni) fit to collinear orders' energies, with a classical Monte Carlo", "program": "The DFT code and UppASD 6.0.2", "known_error": "On oxides and fluorides with a U it was mostly too low, and came within a quarter of the measured ordering temperature for 7 of 9 in our first test but only 1 of 11 in a second, where it gave 0.1 to 2 times the measured one, and it was far too high for a ferromagnetic iodide."}, "notes": ["The couplings are from the energies of collinear orders, with the relaxed crystal held. 47 runs were made, in cells of up to 26 atoms. The k-meshes have 36 to 75 points.", "The magnons are from linear spin-wave theory without anisotropy.", "The Curie–Weiss temperature is much rougher than an ordering temperature, and can have the wrong sign where couplings compete.", "A coupling's neighbours are the number of such pairs that an atom of its first site has, on average.", "With the same couplings, quantum spins S would have mean-field and Curie–Weiss temperatures (S + 1)/S times as large as these classical ones.", "With a U the couplings and magnons may still be too strong. Classical spins order too low, which can hide that in the temperature.", "An element's sites are numbered as they come in the structure.", "The remaining notes are on the crystal's structure and ground state.", "In our tests on oxides of divalent Mn or Ni, the gap in r²SCAN with a U was mostly too narrow, by up to 1.8 eV.", "r²SCAN+U can choose the wrong magnetic order, or give one to a crystal that really has none."], "structure": {"cell": {"a": 4.839, "b": 5.189, "c": 6.375, "alpha": 74.82, "beta": 87.43, "gamma": 66.96}, "sites": [["Ni", "1a", 0, 0, 0], ["Ni", "2i", 0.3044, 0.2408, 0.3002], ["P", "2i", 0.3551, 0.3723, 0.7772], ["O", "2i", 0.1379, 0.6881, 0.6902], ["O", "2i", 0.2487, 0.2268, -0.0093], ["O", "2i", 0.3274, 0.6365, 0.1786], ["O", "2i", 0.3839, 0.1847, 0.6186]], "relaxed_in": "r²SCAN+U (U = 2.4 eV on Ni)", "starting_structure": "a calculated one from the Open Quantum Materials Database"}, "values": {"neel_temperature_K": 21, "mean_field_temperature_K": 31, "curie_weiss_temperature_K": -23, "model_keeps_the_order": true, "magnon_bandwidth_meV": 10, "fastest_magnon_speed_km_per_s": 3.1, "slowest_magnon_speed_km_per_s": 1.4, "mean_spins_with_what_they_induce_μB": {"Ni1": 2.0, "Ni2": 2.0}, "chief_couplings": [{"pair": "Ni2–Ni2", "distance_Å": 3.12, "neighbours": 1, "spins": "parallel", "J_meV": 0.91}, {"pair": "Ni2–Ni2", "distance_Å": 4.37, "neighbours": 1, "spins": "parallel", "J_meV": 0.01}, {"pair": "Ni2–Ni2", "distance_Å": 4.47, "neighbours": 1, "spins": "opposed", "J_meV": -0.07}, {"pair": "Ni2–Ni2", "distance_Å": 4.81, "neighbours": 1, "spins": "opposed", "J_meV": 0.01}, {"pair": "Ni2–Ni2", "distance_Å": 4.84, "neighbours": 2, "spins": "opposed", "J_meV": -1.73}, {"pair": "Ni2–Ni2", "distance_Å": 4.84, "neighbours": 1, "spins": "parallel", "J_meV": 0.14}, {"pair": "Ni2–Ni2", "distance_Å": 5.01, "neighbours": 1, "spins": "opposed", "J_meV": -0.1}, {"pair": "Ni2–Ni2", "distance_Å": 5.03, "neighbours": 1, "spins": "opposed", "J_meV": -0.72}, {"pair": "Ni2–Ni2", "distance_Å": 5.19, "neighbours": 2, "spins": "opposed", "J_meV": -0.02}, {"pair": "Ni2–Ni2", "distance_Å": 5.54, "neighbours": 2, "spins": "parallel", "J_meV": 0.02}, {"pair": "Ni2–Ni2", "distance_Å": 6.37, "neighbours": 2, "spins": "opposed", "J_meV": -0.75}, {"pair": "Ni2–Ni2", "distance_Å": 6.43, "neighbours": 1, "spins": "parallel", "J_meV": 0.01}, {"pair": "Ni1–Ni2", "distance_Å": 3.22, "neighbours": 2, "spins": "opposed", "J_meV": 0.39}, {"pair": "Ni1–Ni2", "distance_Å": 3.62, "neighbours": 2, "spins": "parallel", "J_meV": -0.27}, {"pair": "Ni1–Ni2", "distance_Å": 3.73, "neighbours": 2, "spins": "parallel", "J_meV": 0.24}, {"pair": "Ni1–Ni2", "distance_Å": 4.64, "neighbours": 2, "spins": "parallel", "J_meV": -0.03}, {"pair": "Ni1–Ni2", "distance_Å": 5.28, "neighbours": 2, "spins": "opposed", "J_meV": 0.02}, {"pair": "Ni1–Ni2", "distance_Å": 6.03, "neighbours": 2, "spins": "opposed", "J_meV": -2.45}, {"pair": "Ni1–Ni2", "distance_Å": 6.45, "neighbours": 2, "spins": "opposed", "J_meV": 0.01}, {"pair": "Ni1–Ni2", "distance_Å": 6.48, "neighbours": 2, "spins": "parallel", "J_meV": -0.01}, {"pair": "Ni1–Ni1", "distance_Å": 4.84, "neighbours": 2, "spins": "opposed", "J_meV": 0.16}, {"pair": "Ni1–Ni1", "distance_Å": 5.54, "neighbours": 2, "spins": "parallel", "J_meV": 0.08}]}, "measured": ["Measured on Ni3(PO4)2 (P21/c): Néel temperature 17.1 K (roughly)."], "ground_state": {"method": "r²SCAN+U", "program": "dft", "energy_above_hull_meV_per_atom": 52, "magnetic_order": "antiferromagnetic"}, "notes_on_the_results": {"notes": ["They are fitted to E = −Σ J e·e over pairs of unit vectors, so a positive J favours parallel spins. There are 26 couplings, out to 7.1 Å, which take in those of longer bonds. Of the couplings, 4 are too small to tell from none, and taken as none. The fit has no separate term for 4 bonds within that reach, the shortest at 6.06 Å, so their couplings are either missing or taken in by others. The fit misses the energies by 0.01 meV per spin, where those energies span 7.1 meV per spin.", "All of one atom's couplings add up to: Ni1 +3.77, Ni2 +8.97 meV. In such a sum each counts as positive where it favours this order. In the model, parallel spins lie 6.5 meV per spin above this order, with the structure held.", "In the model this order is stable against every small turn, so no spiral, canting or other order lies lower.", "The remaining notes are on the crystal's structure and ground state.", "The crystal lies 52 meV per atom above another structure of this formula, a measured one (COD 9005770) in space group P2_1/c."]}, "run_times": {"this_property": ["r²SCAN+U single point, 44 runs (26 atoms, spin-polarised): from 6 s (36 k-points) to 35 s (40 k-points) on 16 vCPUs, summing to 11 min.", "r²SCAN+U single point, 3 runs (13 atoms, 75 k-points, spin-polarised): 28 to 54 s each on 4 vCPUs (Intel Xeon), summing to 1.9 min.", "UppASD, classical Heisenberg Monte Carlo temperature scan with the model's ground state and spin waves (6 spins and 68 couplings per cell, supercells of some thousands of spins): 19 s on 16 vCPUs (Intel Xeon).", "Together these used 3.2 vCPU-hours."]}}